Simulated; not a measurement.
{"formula": "BiGa2SbO8", "space_group": "Cmmm", "property": "Mössbauer parameters", "of": {"nucleus": "121Sb"}, "method": {"name": "r²SCAN", "program": "dft", "known_error": "In our tests its isomer shifts missed 16 measured ones by 0.5 mm/s on average, and its quadrupole couplings missed 83 measured ones of various elements, three of them Sb's, by 10% in the median."}, "notes": ["The parameters are for atoms at rest. Velocities are for the γ ray of 37.13 keV. The coupling is eQVzz, for the ground level's tabulated quadrupole moment Q of −543 mb (Stone, IAEA, INDC(NDS)-0833, 2021).", "The isomer shift is against InSb, from the density at the nucleus by a straight line that is fitted to the measured shifts of 16 sites. In our tests that line put InSb itself at +0.47 mm/s, and not at zero. How well it ranks similar crystals hasn't been tested.", "Spin–orbit coupling is left out, which can move the gradients at and beside Bi and Sb. In our tests it moved some heavy elements' by next to nothing, and Bi's in Bi₂Se₃ by over half.", "Where the asymmetry is near 1, the signs and Vzz's axis say little."], "values": {"sites": {"Sb": {"isomer_shift_mm_per_s": 8.23, "quadrupole_coupling_mm_per_s": 3.05, "Vzz_1e21_V_per_m2": -6.95, "asymmetry": 0.92, "Vzz_axis": "along a (towards a neighbouring O)"}}}, "structure": {"cell": {"a": 6.463, "b": 6.634, "c": 6.288}, "sites": [["Bi", "2a", 0, 0, 0], ["Ga", "4l", 0, 0.5, 0.2572], ["Sb", "2d", 0, 0, 0.5], ["O", "4g", 0.3171, 0, 0], ["O", "4h", 0.305, 0, 0.5], ["O", "8n", 0, 0.1999, 0.2624]], "relaxed_in": "r²SCAN", "starting_structure": "a calculated one from the Alexandria database"}, "ground_state": {"method": "r²SCAN", "program": "dft", "energy_above_hull_meV_per_atom": 60, "magnetic_order": "none"}, "notes_on_the_results": {"notes": ["By Löwdin's projections, Sb's valence shell holds 0.98 s and 1.74 p electrons, of which the p orbital along the axis of Vzz holds 0.60 electrons, and the two across it 0.57 each on average. These counts move charge from anions to cations, so they compare only between sites with like neighbours, and to about 0.03 electron. In our tests an imbalance of under 0.2 electron followed the gradient poorly. In a few test crystals an s electron was worth about −19 mm/s of shift, and a p electron +1.", "The remaining notes are on the crystal's structure and ground state.", "At its size, the gap in r²SCAN is typically 20 to 40% too narrow, by our tests, and can be under half the real one."]}, "run_times": {"this_property": ["r²SCAN single point with electric field gradients (12 atoms, 256 k-points): 14 s on 4 vCPUs (AMD EPYC).", "r²SCAN single point (12 atoms, 256 k-points): 18 s on 4 vCPUs (AMD EPYC).", "Together these used 2.1 vCPU-minutes."]}}